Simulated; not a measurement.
{"formula": "YBiTe3", "space_group": "P2_1/m", "property": "spin–orbit splittings at the band edges", "method": {"name": "r²SCAN with spin–orbit coupling", "program": "dft", "known_error": "In our tests on 11 semiconductors with no atom heavier than tellurium, r²SCAN's split-off energies were typically 5% under the measured ones (in Carrier and Wei, arXiv:cond-mat/0403409), while its gaps are usually too narrow, and its spin splittings have had only one test against measurement (Sakano et al., arXiv:1205.3005)."}, "notes": ["The bands, and so the gap, were made self-consistent with spin–orbit coupling, with no atom moved.", "The crystal has an inversion, which with time reversal keeps every level twofold, so no band's spins are split.", "Coordinates of k are in the reciprocal axes of the conventional cell.", "The remaining notes are on the crystal's structure and ground state.", "The ground state's two gaps alone don't show whether spin–orbit coupling has inverted the bands.", "Without spin–orbit coupling, the gap in r²SCAN+rVV10 of a compound of Pb, Bi or Po can be far wider than the real one, as it is in PbTe and Bi₂Te₃.", "With spin–orbit coupling a gap in r²SCAN+rVV10 is usually too narrow, unless the bands are inverted, so it needn't be nearer the real one than the gap without."], "caution": "Some of these results are doubtful; see the notes after them.", "values": {"r²SCAN_gap_without_the_coupling_eV": 1.24, "r²SCAN_gap_with_the_coupling_eV": 0.35, "valence_top_at": "zone-boundary point k = (0, 0, 0.5)", "conduction_bottom_at": "zone-boundary point k = (0.5, 0, −0.5)", "valence_spin_splitting_meV": 0, "valence_spin_splitting_coefficient_α_eV_Å": 0, "conduction_spin_splitting_meV": 0, "conduction_spin_splitting_coefficient_α_eV_Å": 0}, "structure": {"cell": {"a": 7.573, "b": 4.362, "c": 11.111, "beta": 101.67}, "sites": [["Y", "2e", 0.2341, 0.25, 0.4897], ["Bi", "2e", 0.3564, 0.25, 0.8558], ["Te", "2e", 0.5407, 0.25, 0.3454], ["Te", "2e", 0.7558, 0.25, 0.9869], ["Te", "2e", 0.9704, 0.25, 0.6698]], "relaxed_in": "r²SCAN+rVV10", "starting_structure": "a calculated one from the Alexandria database"}, "ground_state": {"method": "r²SCAN+rVV10", "program": "dft", "energy_above_hull_meV_per_atom": 32, "magnetic_order": "none"}, "notes_on_the_results": {"notes": ["In so narrow a gap the coupling may have inverted the bands, which this calculation doesn't check.", "Without the coupling, neither edge is a threefold level that lies clear of the other bands, so no split-off energy is given.", "The remaining notes are on the crystal's structure and ground state.", "Another structure of this formula, one from the Materials Project in space group R3m, lies 6 meV per atom below the crystal."]}, "run_times": {"this_property": ["r²SCAN single point, 2 runs (10 atoms): 10 s (30 k-points) and 20 s (120 k-points) on 4 vCPUs (AMD EPYC).", "r²SCAN single point with band energies (10 atoms, 30 k-points, bands at 69 k-points): 16 s on 16 vCPUs (AMD EPYC).", "r²SCAN single point with band energies, 3 runs (10 atoms, 30 k-points): from 15 s (bands at 19 k-points) to 36 s (bands at 41 k-points) on 4 vCPUs (AMD EPYC), summing to 70 s.", "r²SCAN+SOC single point with band energies (10 atoms, 30 k-points, with a search for the band edges over many further k-points): 17 s on 16 vCPUs (AMD EPYC).", "Together these used 15 vCPU-minutes."]}}